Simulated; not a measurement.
{"material": "HfO2 with Sb on 18.8% of the cation sites and compensating vacancies on 4.69% of the O sites, stress-free", "series": ["HfO2 with 6 X on cation sites and 3 anion vacancies, in a cell of 32 formula units, stress-free: the element X changes", "Fluorite oxides with 6 Sb on cation sites and 3 anion vacancies, in a cell of 32 formula units, stress-free: the host changes", "HfO2 with 2n Sb on cation sites and n anion vacancies, in a cell of 32 formula units, stress-free: the number n changes"], "method": "Plane-wave PAW DFT in our DFT code, with static nuclei, in a neutral periodic cell of 32 formula units, Hf26Sb6O61. Structures were searched with the learned potential PET-MAD, which also proposed the steps, and relaxed on r²SCAN+rVV10's forces at the k-point (¼, ¼, ¼). Values in r²SCAN, PBEsol and LDA are each relaxed again in that functional, on its own lattice, and HSE06's are single points on the r²SCAN+rVV10 structures. Energies, gaps and charges are taken on four k-points that include Γ, after a search for lower electronic states, which also tries spin in the main method, and in the others if the gap is narrow. A gap is between the last filled and the first empty level there, a defect's included. The smooth cutoff is centred at 570 eV, or 510 eV in HSE06. The cell's edges are free and its angles held, but for the monoclinic phase's own. The polar phase's long axis is a, its polar and spacer layers alternate along b, and its polar axis is c. Space groups are those of the pure oxides. Each phase was tested for a plateau by relaxing its atoms further, towards 0.001 eV/Å, and then its cell if they moved, and any fall of over 0.5 meV per formula unit was kept. The cations are in one fixed quasi-random arrangement. Coordinations are Hoppe's effective ones, with their weighted bond lengths. PET-MAD tried each compensating vacancy or guest anion on each site in turn, separately in each stress-free phase. With several such vacancies that reaches only a few of their arrangements, so a phase's lowest one may lie several to tens of meV per formula unit under the one that is given. The search for the tetragonal phase leans against forms in which Hf and Zr lose their eighth bond, and of two searches for a sevenfold phase, one that keeps it whole is preferred to one that half collapses. Two cells' levels are lined up by the mean electrostatic potential at their O atoms. There is no vibrational, surface or interface energy.", "known_errors": ["The checks against measurements give mean differences, for r²SCAN+rVV10 unless another method is named. Our marks were set beforehand. A value's is in brackets, and changes between compositions or stresses have to be within 50% of their size, with 80% going the right way.", "The polar phase's lattice constants, against measured ones of HfO2 with Ce, Y or Zr and of ZrO2: 0.6% off on 16 values (mark 1%). This met our marks.", "The HSE06 gap, against a film of Hf0.5Zr0.5O2: 6% too high on 1 value (mark 10%). This met our marks.", "The tetragonal phase's energy over the monoclinic's at 0 K, against the heats of that change in hot HfO2 and ZrO2: 28% too high on 2 values (mark 30%); the change is 98% off. This missed our marks.", "Whether the dopants with which one lab found a high remanent polarisation (Y, La, Sr, Ba, Nd, Sm and Er) favour polar over monoclinic HfO2, at 6.25%, more than those with a low one (Al, Ga, In, Mg, Co and Ni): 42 of 42 pairs go the right way. This met our marks. The order within either group wasn't tested.", "Which way HfO2's phases move with more Y, Sr, Ba, Mg or Ce, against experiment: 5 of 6 go the right way. This met our marks. The wrong one is Mg's.", "Other dopants weren't checked, nor the effects of vacancies or strain.", "VASP's r²SCAN+rVV10 differs by 6% on 23 energies (of 36 meV per formula unit on average).", "In undoped crystals, on 33 energies (of 47 meV per formula unit on average), the differences from the RPA are 6% for r²SCAN+rVV10, 33% for r²SCAN, 13% for PBEsol, 35% for LDA and 50% for HSE06.", "A doped cell's stress-free phases are searched twice, the second time harder. So a lower form may remain.", "Another quasi-random arrangement of the dopants changed 84 energies between phases by 24% on average, and 28 meV per formula unit at most."], "doubts": ["Some of these results are doubtful; see the notes after them."], "energy_over_the_polar_phase_meV_per_formula_unit": {"monoclinic (P2₁/c)": {"r²SCAN+rVV10": 0.0, "r²SCAN": -15.0, "PBEsol": -10.8, "LDA": -0.2, "HSE06": -27.0, "methods_agree_on_the_sign": "too close to tell"}, "antipolar orthorhombic (Pbca)": {"r²SCAN+rVV10": 17.2, "r²SCAN": 23.4, "PBEsol": 12.5, "LDA": 7.6, "HSE06": 27.2, "methods_agree_on_the_sign": "yes"}, "tetragonal (P4₂/nmc)": {"r²SCAN+rVV10": -15.1, "r²SCAN": -11.4, "PBEsol": -12.9, "LDA": -19.6, "HSE06": -14.5, "methods_agree_on_the_sign": "yes"}, "non-polar orthorhombic (Pbcn)": {"r²SCAN+rVV10": 39.0, "r²SCAN": 11.1, "PBEsol": 41.9, "HSE06": 2.4, "methods_agree_on_the_sign": "yes among these, but there is no value in LDA"}}, "lowest_of_these": {"r²SCAN+rVV10": "tetragonal", "r²SCAN": "monoclinic", "PBEsol": "tetragonal", "LDA": "tetragonal", "HSE06": "monoclinic"}, "r²SCAN+rVV10_over_the_polar_phase_in_two_other_quasi_random_arrangements_searched_once_meV_per_formula_unit": [{"monoclinic": -16.3, "antipolar": 26.9, "tetragonal": 16.0, "Pbcn": 23.9}, {"monoclinic": -58.4, "antipolar": -3.7, "tetragonal": -33.3, "Pbcn": 33.4}], "changes": {"from": "HfO2, stress-free", "the monoclinic (P2₁/c) phase's energy over the polar phase's, in meV per formula unit": {"r²SCAN+rVV10": 44.2, "r²SCAN": 46.7, "PBEsol": 50.0, "LDA": 49.4, "HSE06": 42.3, "methods_agree_on_the_sign": "yes"}, "the antipolar orthorhombic (Pbca) phase's energy over the polar phase's, in meV per formula unit": {"r²SCAN+rVV10": 37.0, "r²SCAN": 39.4, "PBEsol": 29.2, "LDA": 26.2, "HSE06": 40.6, "methods_agree_on_the_sign": "yes"}, "the tetragonal (P4₂/nmc) phase's energy over the polar phase's, in meV per formula unit": {"r²SCAN+rVV10": -96.4, "r²SCAN": -94.1, "PBEsol": -88.2, "LDA": -87.9, "HSE06": -91.7, "methods_agree_on_the_sign": "yes"}, "the non-polar orthorhombic (Pbcn) phase's energy over the polar phase's, in meV per formula unit": {"r²SCAN+rVV10": -26.9, "r²SCAN": -9.3, "PBEsol": -20.7, "HSE06": 6.5, "methods_agree_on_the_sign": "no among these, but there is no value in LDA"}, "the polar phase's gap, in eV": {"r²SCAN+rVV10": -2.18, "r²SCAN": -2.09, "PBEsol": -2.0, "LDA": -2.04, "HSE06": -2.65, "methods_agree_on_the_sign": "yes"}, "the polar phase's last filled and first empty levels, in eV": {"HSE06": [1.73, -0.93]}}, "phases": {"polar orthorhombic (Pca2₁)": {"search": "PET-MAD relaxed 331 starts, of which 238 kept this phase, and r²SCAN+rVV10 refined 8.", "r²SCAN+rVV10": {"a_b_c_A": [5.312, 5.064, 5.104], "volume_per_cation_site_A3": 34.32, "by_element": {"Sb": {"coordination": 4.3, "bond_A": 2.122, "bader_charge_e": 1.99}, "Hf": {"coordination": 6.4, "bond_A": 2.121, "bader_charge_e": 2.72}, "O": {"coordination": 3.2, "bond_A": 2.122, "bader_charge_e": -1.36}}, "mean_anion_shifts_from_fluorite_A": {"tetragonal_along_a": 0.369, "polar_along_c": 0.237, "antipolar_along_c": 0.293}, "rms_shift_from_the_pure_phase_A": 0.19}, "r²SCAN": {"a_b_c_A": [5.339, 5.082, 5.124]}, "PBEsol": {"a_b_c_A": [5.308, 5.065, 5.104]}, "LDA": {"a_b_c_A": [5.254, 5.023, 5.057]}, "gap_eV": {"r²SCAN+rVV10": 2.8, "r²SCAN": 2.89, "PBEsol": 2.38, "LDA": 2.33, "HSE06": 3.49}, "lowest_sites_found": [{"what": "anion vacancy", "bonded_sites": ["Hf", "Sb", "Sb"], "nearest_dopant_A": 2.0, "nearest_vacancy_A": 5.3}, {"what": "anion vacancy", "bonded_sites": ["Hf", "Hf", "Sb", "Sb"], "nearest_dopant_A": 2.1, "nearest_vacancy_A": 5.3}, {"what": "anion vacancy", "bonded_sites": ["Hf", "Hf", "Sb"], "nearest_dopant_A": 2.0, "nearest_vacancy_A": 5.3}]}, "monoclinic (P2₁/c)": {"search": "PET-MAD relaxed 259 starts, of which 216 kept this phase, and r²SCAN+rVV10 refined 8.", "r²SCAN+rVV10": {"a_b_c_A": [5.384, 5.181, 5.143], "angles_deg": [90.0, 90.0, 98.2], "volume_per_cation_site_A3": 35.5, "by_element": {"Sb": {"coordination": 4.0, "bond_A": 2.089, "bader_charge_e": 1.99}, "Hf": {"coordination": 6.5, "bond_A": 2.12, "bader_charge_e": 2.72}, "O": {"coordination": 3.2, "bond_A": 2.119, "bader_charge_e": -1.35}}}, "r²SCAN": {"a_b_c_A": [5.406, 5.203, 5.15], "angles_deg": [90.0, 90.0, 98.2]}, "PBEsol": {"a_b_c_A": [5.378, 5.182, 5.153], "angles_deg": [90.0, 90.0, 98.6]}, "LDA": {"a_b_c_A": [5.324, 5.133, 5.117], "angles_deg": [90.0, 90.0, 98.6]}, "gap_eV": {"r²SCAN+rVV10": 2.12, "r²SCAN": 2.27, "PBEsol": 1.8, "LDA": 1.69, "HSE06": 2.78}, "last_filled_and_first_empty_levels'_shifts_from_the_polar_phase_eV": {"HSE06": [0.26, -0.44]}, "lowest_sites_found": [{"what": "anion vacancy", "bonded_sites": ["Hf", "Sb", "Sb"], "nearest_dopant_A": 2.0, "nearest_vacancy_A": 3.0}, {"what": "anion vacancy", "bonded_sites": ["Hf", "Hf", "Sb", "Sb"], "nearest_dopant_A": 2.2, "nearest_vacancy_A": 2.7}, {"what": "anion vacancy", "bonded_sites": ["Hf", "Hf", "Sb", "Sb"], "nearest_dopant_A": 2.2, "nearest_vacancy_A": 2.7}]}, "antipolar orthorhombic (Pbca)": {"search": "PET-MAD relaxed 243 starts, of which 214 kept this phase, and r²SCAN+rVV10 refined 18.", "r²SCAN+rVV10": {"a_b_c_A": [5.269, 5.032, 5.119], "volume_per_cation_site_A3": 33.93, "by_element": {"Sb": {"coordination": 4.6, "bond_A": 2.148, "bader_charge_e": 1.99}, "Hf": {"coordination": 6.6, "bond_A": 2.131, "bader_charge_e": 2.72}, "O": {"coordination": 3.3, "bond_A": 2.131, "bader_charge_e": -1.36}}}, "r²SCAN": {"a_b_c_A": [5.286, 5.052, 5.138]}, "PBEsol": {"a_b_c_A": [5.269, 5.034, 5.119]}, "LDA": {"a_b_c_A": [5.222, 4.989, 5.071]}, "gap_eV": {"r²SCAN+rVV10": 2.32, "r²SCAN": 2.44, "PBEsol": 2.08, "LDA": 2.01, "HSE06": 3.03}, "last_filled_and_first_empty_levels'_shifts_from_the_polar_phase_eV": {"HSE06": [0.27, -0.19]}, "lowest_sites_found": [{"what": "anion vacancy", "bonded_sites": ["Hf", "Sb", "Sb"], "nearest_dopant_A": 2.0, "nearest_vacancy_A": 2.8}, {"what": "anion vacancy", "bonded_sites": ["Hf", "Sb", "Sb"], "nearest_dopant_A": 2.0, "nearest_vacancy_A": 2.8}, {"what": "anion vacancy", "bonded_sites": ["Hf", "Hf", "Sb"], "nearest_dopant_A": 2.0, "nearest_vacancy_A": 4.8}]}, "tetragonal (P4₂/nmc)": {"search": "PET-MAD relaxed 339 starts, of which 225 kept this phase, and r²SCAN+rVV10 refined 9.", "r²SCAN+rVV10": {"a_b_c_A": [5.119, 5.21, 5.111], "volume_per_cation_site_A3": 34.07, "by_element": {"Sb": {"coordination": 3.8, "bond_A": 2.084, "bader_charge_e": 2.0}, "Hf": {"coordination": 6.4, "bond_A": 2.127, "bader_charge_e": 2.73}, "O": {"coordination": 3.2, "bond_A": 2.124, "bader_charge_e": -1.36}}, "rms_shift_from_the_pure_phase_A": 0.34, "share_of_Hf_and_Zr_with_eight_bonds_of_those_that_vacancies_allow": 0.43}, "r²SCAN": {"a_b_c_A": [5.133, 5.232, 5.128]}, "PBEsol": {"a_b_c_A": [5.117, 5.201, 5.111]}, "LDA": {"a_b_c_A": [5.074, 5.145, 5.066]}, "gap_eV": {"r²SCAN+rVV10": 3.54, "r²SCAN": 3.63, "PBEsol": 3.1, "LDA": 3.04, "HSE06": 4.3}, "last_filled_and_first_empty_levels'_shifts_from_the_polar_phase_eV": {"HSE06": [-0.19, 0.61]}, "lowest_sites_found": [{"what": "anion vacancy", "bonded_sites": ["Hf", "Sb", "Sb", "Sb"], "nearest_dopant_A": 2.1, "nearest_vacancy_A": 3.3}, {"what": "anion vacancy", "bonded_sites": ["Hf", "Hf", "Sb", "Sb"], "nearest_dopant_A": 2.1, "nearest_vacancy_A": 3.3}, {"what": "anion vacancy", "bonded_sites": ["Hf", "Hf", "Hf", "Sb"], "nearest_dopant_A": 2.1, "nearest_vacancy_A": 6.5}]}, "non-polar orthorhombic (Pbcn)": {"search": "PET-MAD relaxed 347 starts, of which 211 kept this phase, and r²SCAN+rVV10 refined 9.", "r²SCAN+rVV10": {"a_b_c_A": [5.589, 4.984, 5.198], "volume_per_cation_site_A3": 36.2, "by_element": {"Sb": {"coordination": 4.4, "bond_A": 2.119, "bader_charge_e": 1.99}, "Hf": {"coordination": 5.8, "bond_A": 2.083, "bader_charge_e": 2.73}, "O": {"coordination": 2.9, "bond_A": 2.089, "bader_charge_e": -1.36}}}, "r²SCAN": {"a_b_c_A": [5.689, 4.978, 5.243]}, "PBEsol": {"a_b_c_A": [5.61, 4.983, 5.209]}, "gap_eV": {"r²SCAN+rVV10": 2.78, "r²SCAN": 2.64, "PBEsol": 2.31, "HSE06": 3.45}, "last_filled_and_first_empty_levels'_shifts_from_the_polar_phase_eV": {"HSE06": [-0.19, -0.23]}, "lowest_sites_found": [{"what": "anion vacancy", "bonded_sites": ["Hf", "Sb", "Sb"], "nearest_dopant_A": 2.0, "nearest_vacancy_A": 3.3}, {"what": "anion vacancy", "bonded_sites": ["Hf", "Sb", "Sb"], "nearest_dopant_A": 2.0, "nearest_vacancy_A": 3.3}, {"what": "anion vacancy", "bonded_sites": ["Hf", "Hf", "Sb"], "nearest_dopant_A": 2.0, "nearest_vacancy_A": 5.2}]}}, "r²SCAN+rVV10_structure_of_the_polar_phase": {"cell_A": [[10.624, 0.0, 0.0], [0.0, 10.127, 0.0], [0.0, 0.0, 10.208]], "fractional_positions": {"Sb": "0.0163 0.9905 0.0066; 0.2301 0.5065 0.2532; 0.4813 0.2609 0.2602; 0.5257 0.5052 0.5266; 0.4810 0.7518 0.7438; 0.7273 0.5107 0.2592", "Hf": "0.0149 0.0074 0.4980; 0.9972 0.2464 0.2631; 0.9804 0.2388 0.7532; 0.0096 0.5121 0.0014; 0.0199 0.5068 0.5008; 0.9858 0.7432 0.2497; 0.9859 0.7467 0.7521; 0.2401 0.0110 0.2434; 0.2329 0.0075 0.7452; 0.2627 0.2279 0.9877; 0.2656 0.2339 0.5018; 0.2229 0.4922 0.7645; 0.2701 0.7376 0.9984; 0.2661 0.7500 0.4881; 0.5145 0.0098 0.9991; 0.5161 0.0096 0.4930; 0.4802 0.2369 0.7481; 0.5160 0.5121 0.9901; 0.4871 0.7425 0.2447; 0.7327 0.0202 0.2453; 0.7309 0.0074 0.7447; 0.7576 0.2369 0.9845; 0.7690 0.2393 0.5018; 0.7442 0.5051 0.7581; 0.7633 0.7459 0.9978; 0.7725 0.7472 0.4959", "O": "0.1490 0.1745 0.1430; 0.1173 0.1364 0.3798; 0.1347 0.1386 0.6232; 0.1259 0.1538 0.8656; 0.0315 0.4206 0.1819; 0.1736 0.3936 0.4232; 0.0636 0.4028 0.6794; 0.1753 0.4065 0.9428; 0.1402 0.6454 0.1220; 0.1135 0.6350 0.3688; 0.1741 0.6199 0.6140; 0.1118 0.6415 0.8702; 0.0766 0.9082 0.1803; 0.1782 0.9028 0.4196; 0.0694 0.9039 0.6711; 0.1782 0.9072 0.9240; 0.3643 0.0858 0.1026; 0.3620 0.0943 0.3781; 0.3845 0.1061 0.6209; 0.3668 0.1037 0.8628; 0.4308 0.3333 0.4398; 0.3175 0.3423 0.6785; 0.4254 0.3388 0.9364; 0.4012 0.6247 0.1043; 0.3509 0.6247 0.3543; 0.3595 0.5972 0.8658; 0.3207 0.8420 0.1718; 0.4383 0.8386 0.4294; 0.3120 0.8438 0.6671; 0.4294 0.8432 0.9125; 0.6324 0.1400 0.1105; 0.6159 0.1540 0.3661; 0.6330 0.1471 0.6193; 0.6089 0.1444 0.8685; 0.5550 0.4287 0.1877; 0.6714 0.4070 0.4419; 0.5677 0.4100 0.7010; 0.6823 0.4116 0.9382; 0.6407 0.6497 0.1215; 0.6280 0.6507 0.3657; 0.6737 0.6191 0.6132; 0.6196 0.6460 0.8720; 0.5683 0.9120 0.1751; 0.6841 0.9174 0.4252; 0.5653 0.9185 0.6749; 0.6809 0.9114 0.9209; 0.8588 0.1795 0.1463; 0.8695 0.1042 0.3768; 0.8858 0.1069 0.6223; 0.8512 0.1171 0.8625; 0.9251 0.3457 0.4281; 0.8173 0.3417 0.6742; 0.9239 0.3485 0.9224; 0.8958 0.6352 0.1129; 0.8706 0.6130 0.3758; 0.9111 0.6158 0.6240; 0.8645 0.6101 0.8736; 0.8264 0.8670 0.1668; 0.9341 0.8437 0.4237; 0.8172 0.8436 0.6748; 0.9296 0.8397 0.9198"}}, "notes_on_the_results": {"doubts": ["Of two searches for the stress-free antipolar phase, before any neutral vacancy was added, the less distorted cell was kept, which lay 15% of the way to another phase or variant. The other, at 27%, was 3 meV per formula unit lower in r²SCAN+rVV10.", "The cell that is listed as tetragonal is so only on average. It has distorted with the cell's own period, and only 43% of the Hf and Zr that could have eight bonds keep them. An undistorted tetragonal phase would lie higher.", "In LDA, the Pbcn phase relaxed to a structure nearer to the polar phase. It ended 0.24 Å rms from the pure polar phase, with 2 atoms over 0.7 Å from its sites, and 12% of the way to another variant of it."]}, "run_times": ["one phase's search with PET-MAD, and its r²SCAN+rVV10 relaxations in our DFT code, 20 runs (93 atoms): 784 to 5,801 s each on 8 vCPUs (AMD EPYC).", "tighter r²SCAN+rVV10 relaxations of the phases in our DFT code, 15 runs (93 atoms): 65 to 499 s each on 8 vCPUs (AMD EPYC, Intel Xeon).", "r²SCAN+rVV10 single points in our DFT code, with a search for lower electronic states and Bader charges (93 atoms): 1,760 s on 16 vCPUs (AMD EPYC).", "the phases, bands and saddle relaxed again in r²SCAN, in our DFT code, with steps from PET-MAD (93 atoms): 2,373 s on 8 vCPUs (AMD EPYC).", "tighter r²SCAN relaxations of the phases in our DFT code (93 atoms): 2,180 s on 8 vCPUs (Intel Xeon).", "r²SCAN single points in our DFT code, with a search for lower electronic states (93 atoms): 400 s on 16 vCPUs (AMD EPYC).", "the phases, bands and saddle relaxed again in PBEsol, in our DFT code, with steps from PET-MAD (93 atoms): 1,945 s on 8 vCPUs (AMD EPYC).", "tighter PBEsol relaxations of the phases in our DFT code (93 atoms): 1,442 s on 8 vCPUs (Intel Xeon).", "PBEsol single points in our DFT code, with a search for lower electronic states (93 atoms): 130 s on 16 vCPUs (AMD EPYC).", "the phases, bands and saddle relaxed again in LDA, in our DFT code, with steps from PET-MAD (93 atoms): 2,594 s on 8 vCPUs (AMD EPYC).", "tighter LDA relaxations of the phases in our DFT code (93 atoms): 1,118 s on 8 vCPUs (Intel Xeon).", "LDA single points in our DFT code, with a search for lower electronic states (93 atoms): 93 s on 16 vCPUs (AMD EPYC).", "HSE06 single points in our DFT code, with a search for lower electronic states (93 atoms): 80 s on one H200.", "r²SCAN+rVV10 single points in our DFT code, with a search for lower electronic states, 3 runs (93 atoms): 230 to 278 s each on 16 vCPUs (AMD EPYC, Intel Xeon).", "HSE06 single points in our DFT code, with a search for lower electronic states, 2 runs (93 atoms): 22 to 82 s each on one H100."]}